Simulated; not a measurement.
{"formula": "Pb2ScPaS6", "space_group": "R3", "property": "relaxed structure and formation energy", "method": {"name": "r²SCAN+rVV10", "program": "dft", "known_error": "On compounds of Pa to Cm in our tests, with or without rVV10, it missed over 50 measured formation enthalpies by 0.07 to 0.08 eV per atom and 147 volumes by 2.2% on average. Its competing phases and elements may have used any of our builds. Put on one zero, their energies agreed within 0.13 meV per atom in nine of ten, but about one magnetic run in fifty ended in another state."}, "notes": ["A learned potential took the relaxation's first steps, and DFT finished it. No distortion of lower symmetry was looked for, except any that an order of spins or orbitals brings, so the crystal may be unstable against one.", "The values with spin–orbit coupling rest on a further run, with no atom moved. All the others leave it out. With Pa to Cm we haven't tested the coupling's effect on the formation energy against measurement, and it can differ much between functionals and between programs.", "The hull is built from a list of measured and predicted phases of these elements, in the same method. Most of those were relaxed by a learned potential and then loosely by DFT, which in a few left the potential's cell as it was.", "In our tests the cohesive energies of 22 transition metals missed by 0.4 eV per atom on average, and a compound carries its elements' errors in proportion.", "In our tests the cohesive energies of Th to Cm missed by up to 1 eV per atom.", "Without spin–orbit coupling, which lowers free atoms of Tl, Pb, Bi and Po, the cohesive energy is too high.", "A label such as Pb1 counts that element's sites, in the structure's order.", "Our list of phases has no other structure of this formula, so none was compared.", "Few compounds of Pa have been made, so a missing competing phase is likelier than usual.", "Protactinium has no stable isotope, so this crystal is radioactive.", "Without spin–orbit coupling, the gap in r²SCAN+rVV10 of a compound of Pb, Bi or Po can be far wider than the real one, as it is in PbTe and Bi₂Te₃.", "With spin–orbit coupling a gap in r²SCAN+rVV10 is usually too narrow, so it needn't be nearer the real one than the gap without."], "structure": {"cell": {"a": 7.06, "c": 17.6}, "sites": [["Pb", "3a", 0, 0, 0], ["Pb", "3a", 0, 0, 0.4978], ["Sc", "3a", 0, 0, 0.2119], ["Pa", "3a", 0, 0, 0.7106], ["S", "9b", 0.0735, 0.3405, 0.2864], ["S", "9b", 0.079, 0.7311, 0.7887]], "relaxed_in": "r²SCAN+rVV10", "before_relaxation": {"source": "a calculated one from the Alexandria database", "space_group": "R3", "cell": {"a": 7.09, "c": 17.931}, "sites": [["Pb", "3a", 0, 0, 0], ["Pb", "3a", 0, 0, 0.4981], ["Sc", "3a", 0, 0, 0.208], ["Pa", "3a", 0, 0, 0.7068], ["S", "9b", 0.0759, 0.3406, 0.2833], ["S", "9b", 0.0803, 0.7337, 0.7853]]}}, "values": {"formation_energy_eV_per_atom": -1.412, "energy_above_hull_meV_per_atom": 36, "cohesive_energy_eV_per_atom": 4.99, "band_gap_eV": 1.69, "gap_is_direct": false, "least_direct_gap_eV": 1.79, "density_g_per_cm3": 5.79, "volume_Å3_per_atom": 25.33, "magnetic_order": "none", "formation_energy_with_spin_orbit_eV_per_atom": -1.367, "band_gap_with_spin_orbit_eV": 1.48, "least_direct_gap_with_spin_orbit_eV": 1.58, "dimensions_of_bonding": 3, "is_polar": true, "nearest_neighbours_Å": {"Sc–S": 2.55, "Pa–S": 2.62, "Pb–S": 2.96}, "neighbours": {"Pb1": "6 S (3 at 2.96 and 3 at 2.98 Å)", "Pb2": "6 S (3 at 2.96 and 3 at 3.01 Å)", "Sc": "6 S (3 at 2.55 and 3 at 2.60 Å) [ScS₆ octahedron, angles 87 to 96°]", "Pa": "6 S (3 at 2.62 and 3 at 2.65 Å) [PaS₆ octahedron, angles 87 to 95°]", "S1": "1 Sc at 2.55 Å, 1 Pa at 2.65 Å and 2 Pb at 2.96 and 3.01 Å", "S2": "1 Sc at 2.60 Å, 1 Pa at 2.62 Å and 2 Pb at 2.96 and 2.98 Å"}, "shortest_distances_of_other_pairs_Å": {"Pb–Sc": 3.73, "Pb–Pa": 3.75}, "lowest_mixture_of_other_formulas": [{"formula": "Pa2S5", "space_group": "C2/c", "share_of_atoms": 0.35, "formation_energy_eV_per_atom": -1.776, "structure_is_from": "Alexandria"}, {"formula": "PbSc2S4", "space_group": "Pnma", "share_of_atoms": 0.35, "formation_energy_eV_per_atom": -1.787, "structure_is_from": "the Materials Project"}, {"formula": "PbS", "space_group": "Fm-3m", "share_of_atoms": 0.3, "formation_energy_eV_per_atom": -0.671, "structure_is_from": "the Materials Project"}], "energy_above_that_mixture_meV_per_atom": 36}, "notes_on_the_results": {"notes": ["Through its 6 S, Pb1 shares a face with 1 Sc, edges with 3 Pa, and corners with 6 Pb (Pb–S–Pb 115°) and 3 Sc. Through its 6 S, Pb2 shares a face with 1 Pa, edges with 3 Sc, and corners with 6 Pb (Pb–S–Pb 115°) and 3 Pa. Through its 6 S, Sc shares a face with 1 Pb, edges with 3 Pb, and corners with 3 Pb and 6 Pa. Through its 6 S, Pa shares a face with 1 Pb, edges with 3 Pb, and corners with 3 Pb and 6 Sc.", "The formation energy is relative to fcc Pb, hcp Sc (ferromagnetic in r²SCAN+rVV10, unlike the real metal; the moments lower that metal by about 40 meV per Sc atom), tetragonal Pa and orthorhombic S₈.", "No moments survive from a start with parallel spins.", "The band gap is indirect, from a point near k = (0.2, −0.07, 0.06) to the zone-boundary point k = (0, 0, 1.5). The least direct gap lies at a point near k = (0.25, −0.14, 0.06). Here k is in the reciprocal axes of the conventional cell."]}, "run_times": {"relaxation_and_ground_state": ["The learned potential PET-MAD, first guess at the structure, which DFT may not use (10 atoms): 21 s on 4 vCPUs (AMD EPYC).", "r²SCAN+rVV10 single point, 2 runs (10 atoms): 6 s (3×3×3 k-mesh) and 9 s (50 k-points, spin-polarised) on 4 vCPUs (AMD EPYC).", "r²SCAN+rVV10 relaxation, 3 runs (10 atoms): from 8 s (50 k-points, 4 steps) to 10 s (50 k-points, 6 steps) on 16 vCPUs (Intel Xeon), summing to 26 s.", "r²SCAN+rVV10 single point with band energies, 4 runs (10 atoms, 50 k-points): from 7 s (bands at 15 k-points) to 14 s (bands at 41 k-points) on 4 vCPUs (AMD EPYC), summing to 41 s.", "r²SCAN+rVV10+SOC single point with band energies, 2 runs (10 atoms, 3×3×3 k-mesh): 7 s (bands at 10 k-points) and 7 s (with a search for the band edges over many further k-points) on 16 vCPUs.", "Together these used 16 vCPU-minutes."]}}